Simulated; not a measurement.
{"series": "Na adatoms on metals' fcc (110) faces", "what_changes": "the substrate's metal", "about": "These values are gathered from the members' own records, and the series may have further members that aren't given here. A pair of members is compared in the methods that have both. The methods disagree on it if two put it in opposite orders, each by more than any stated margin, and it's otherwise too close to tell if one is within that margin. Signs are counted likewise. A percentage is null where the mean size is within the margin. Agreement between methods doesn't show that they're right.", "quantities": [{"quantity": "barrier for hopping, in the easiest direction, in eV", "methods_and_checks": ["Plane-wave PAW in the DFT code. Sites and paths were searched on a learned potential that was corrected to each member's first method, and were converged in every semilocal one, while any hybrid's values are single points. A barrier for hopping is the highest saddle on the lowest route that was found from the adatom's lowest site to a copy of it, less that site's energy. On flat faces, mostly of metals, r²SCAN+rVV10's barriers have a median error of 26% against 87 measurements, which misses our mark of 20%."], "members": [{"member": "Al(110)", "r²SCAN+rVV10": 0.112, "PBEsol": 0.108, "RPBE": 0.108}, {"member": "Cu(110)", "r²SCAN+rVV10": 0.046, "PBEsol": 0.055, "RPBE": 0.053}, {"member": "Rh(110)", "note": "Its own record lists a doubt.", "PBEsol": 0.102, "r²SCAN+rVV10": 0.087, "RPBE": 0.099}, {"member": "Ag(110)", "r²SCAN+rVV10": 0.074, "PBEsol": 0.085, "RPBE": 0.079}, {"member": "Ir(110)", "note": "Its own record lists a doubt.", "PBEsol": 0.121, "r²SCAN+rVV10": 0.115, "RPBE": 0.115}], "agreement": {"margin": 0.02, "all methods": {"on_each_member's_sign": {"agree": 5, "disagree": 0}, "on_each_pair's_order": {"agree": 6, "disagree": 0, "too_close_to_tell": 4}}, "PBEsol against r²SCAN+rVV10": {"on_each_member's_sign": {"agree": 5, "disagree": 0}, "on_each_pair's_order": {"agree": 6, "disagree": 0, "too_close_to_tell": 4}, "mean_difference": 0.0074, "mean_absolute_difference_as_percent_of_the_mean_size": 10.4, "mean_absolute_difference_in_changes_between_members_as_percent_of_their_mean_size": 24.4}, "RPBE against r²SCAN+rVV10": {"on_each_member's_sign": {"agree": 5, "disagree": 0}, "on_each_pair's_order": {"agree": 6, "disagree": 0, "too_close_to_tell": 4}, "mean_difference": 0.004, "mean_absolute_difference_as_percent_of_the_mean_size": 6.5, "mean_absolute_difference_in_changes_between_members_as_percent_of_their_mean_size": 22.2}}}, {"quantity": "barrier for hopping, in any other direction, in eV", "methods_and_checks": ["Plane-wave PAW in the DFT code. Sites and paths were searched on a learned potential that was corrected to each member's first method, and were converged in every semilocal one, while any hybrid's values are single points. A barrier for hopping is the highest saddle on the lowest route that was found from the adatom's lowest site to a copy of it, less that site's energy. On flat faces, mostly of metals, r²SCAN+rVV10's barriers have a median error of 26% against 87 measurements, which misses our mark of 20%."], "members": [{"member": "Al(110)", "r²SCAN+rVV10": 0.4, "PBEsol": 0.389, "RPBE": 0.354}, {"member": "Cu(110)", "r²SCAN+rVV10": 0.4, "PBEsol": 0.405, "RPBE": 0.392}, {"member": "Rh(110)", "note": "Its own record lists a doubt.", "PBEsol": 0.446, "r²SCAN+rVV10": 0.424, "RPBE": 0.423}, {"member": "Ag(110)", "r²SCAN+rVV10": 0.467, "PBEsol": 0.48, "RPBE": 0.456}, {"member": "Ir(110)", "note": "Its own record lists a doubt.", "PBEsol": 0.44, "r²SCAN+rVV10": 0.44, "RPBE": 0.412}], "agreement": {"margin": 0.02, "all methods": {"on_each_member's_sign": {"agree": 5, "disagree": 0}, "on_each_pair's_order": {"agree": 7, "disagree": 0, "too_close_to_tell": 3}}, "PBEsol against r²SCAN+rVV10": {"on_each_member's_sign": {"agree": 5, "disagree": 0}, "on_each_pair's_order": {"agree": 8, "disagree": 0, "too_close_to_tell": 2}, "mean_difference": 0.0058, "mean_absolute_difference_as_percent_of_the_mean_size": 2.4, "mean_absolute_difference_in_changes_between_members_as_percent_of_their_mean_size": 45.4}, "RPBE against r²SCAN+rVV10": {"on_each_member's_sign": {"agree": 5, "disagree": 0}, "on_each_pair's_order": {"agree": 7, "disagree": 0, "too_close_to_tell": 3}, "mean_difference": -0.0188, "mean_absolute_difference_as_percent_of_the_mean_size": 4.4, "mean_absolute_difference_in_changes_between_members_as_percent_of_their_mean_size": 63.2}}}, {"quantity": "barrier for exchange with a surface atom, in eV", "methods_and_checks": ["Plane-wave PAW in the DFT code. Sites and paths were searched on a learned potential that was corrected to each member's first method, and were converged in every semilocal one, while any hybrid's values are single points. In an exchange the adatom takes a surface atom's place, and that atom becomes the adatom. On flat faces, mostly of metals, r²SCAN+rVV10's barriers have a median error of 26% against 87 measurements, which misses our mark of 20%."], "members": [{"member": "Al(110)", "r²SCAN+rVV10": 0.296, "PBEsol": 0.311, "RPBE": 0.256}, {"member": "Cu(110)", "r²SCAN+rVV10": 0.784, "PBEsol": 0.786, "RPBE": 0.574}, {"member": "Ag(110)", "r²SCAN+rVV10": 0.527, "PBEsol": 0.555, "RPBE": 0.317}], "agreement": {"margin": 0.02, "all methods": {"on_each_member's_sign": {"agree": 3, "disagree": 0}, "on_each_pair's_order": {"agree": 3, "disagree": 0}}, "PBEsol against r²SCAN+rVV10": {"on_each_member's_sign": {"agree": 3, "disagree": 0}, "on_each_pair's_order": {"agree": 3, "disagree": 0}, "mean_difference": 0.015, "mean_absolute_difference_as_percent_of_the_mean_size": 2.8, "mean_absolute_difference_in_changes_between_members_as_percent_of_their_mean_size": 5.3}, "RPBE against r²SCAN+rVV10": {"on_each_member's_sign": {"agree": 3, "disagree": 0}, "on_each_pair's_order": {"agree": 3, "disagree": 0}, "mean_difference": -0.153, "mean_absolute_difference_as_percent_of_the_mean_size": 28.6, "mean_absolute_difference_in_changes_between_members_as_percent_of_their_mean_size": 34.8}}}, {"quantity": "adsorption energy, in eV", "methods_and_checks": ["Plane-wave PAW in the DFT code. Sites and paths were searched on a learned potential that was corrected to each member's first method, and were converged in every semilocal one, while any hybrid's values are single points. An adsorption energy is from the clean slab and the free atom, and is negative where the atom binds. Against 26 measured adsorption energies of metal atoms, nearly all on metals, r²SCAN+rVV10's median error is 26% (0.53 eV; always guessing the measured median gives 15%), and it binds too strongly in 21. That misses our mark of 10%."], "members": [{"member": "Al(110)", "r²SCAN+rVV10": -1.723, "PBEsol": -1.688, "RPBE": -1.466}, {"member": "Cu(110)", "r²SCAN+rVV10": -2.11, "PBEsol": -2.078, "RPBE": -1.686}, {"member": "Rh(110)", "note": "Its own record lists a doubt.", "PBEsol": -2.516, "r²SCAN+rVV10": -2.506, "RPBE": -2.117}, {"member": "Ag(110)", "r²SCAN+rVV10": -1.997, "PBEsol": -2.016, "RPBE": -1.609}, {"member": "Ir(110)", "note": "Its own record lists a doubt.", "PBEsol": -2.743, "r²SCAN+rVV10": -2.812, "RPBE": -2.352}], "agreement": {"margin": 0.02, "all methods": {"on_each_member's_sign": {"agree": 5, "disagree": 0}, "on_each_pair's_order": {"agree": 10, "disagree": 0}}, "PBEsol against r²SCAN+rVV10": {"on_each_member's_sign": {"agree": 5, "disagree": 0}, "on_each_pair's_order": {"agree": 10, "disagree": 0}, "mean_difference": 0.0214, "mean_absolute_difference_as_percent_of_the_mean_size": 1.5, "mean_absolute_difference_in_changes_between_members_as_percent_of_their_mean_size": 8.2}, "RPBE against r²SCAN+rVV10": {"on_each_member's_sign": {"agree": 5, "disagree": 0}, "on_each_pair's_order": {"agree": 10, "disagree": 0}, "mean_difference": 0.384, "mean_absolute_difference_as_percent_of_the_mean_size": 17.2, "mean_absolute_difference_in_changes_between_members_as_percent_of_their_mean_size": 16.4}}}]}